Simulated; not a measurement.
{"formula": "YSnTe", "space_group": "P4/nmm", "property": "Bader charges", "method": {"name": "r²SCAN+rVV10, with Bader's analysis of the density", "program": "our DFT code", "known_error": "In our tests on over 100 crystals, our DFT code's and VASP's mean charges of an element differed by 0.01 e in the median, and by about 0.3 e at most, in perchlorates, where our DFT code's match a calculation with all the electrons."}, "notes": ["A Bader charge is not an oxidation state: in a salt it's usually smaller, and in an alloy it also counts how the atoms share the space.", "Our own script averages the atoms' charges, and gives any maximum of the density on a bond between two like atoms of a non-metal or metalloid to those atoms.", "Electrons between the atoms, as in an electride, count as an atom's unless the density has a maximum there.", "The values leave out spin–orbit coupling."], "structure": {"origin_choice": 2, "cell": {"a": 4.193, "c": 9.513}, "sites": [["Y", "2c", 0.25, 0.25, 0.2792], ["Sn", "2a", 0.75, 0.25, 0], ["Te", "2c", 0.25, 0.25, 0.6222]], "relaxed_in": "r²SCAN+rVV10", "starting_structure": "a calculated one from the Alexandria database"}, "values": {"mean_charges_e": {"Y": 1.74, "Sn": -0.53, "Te": -1.21}, "mean_basin_volumes_Å3": {"Y": 16.5, "Sn": 30.1, "Te": 37.1}}, "ground_state": {"method": "r²SCAN+rVV10", "program": "our DFT code", "energy_above_hull_meV_per_atom": 22, "magnetic_order": "none"}, "run_times": {"this_property": ["Our DFT code, r²SCAN+rVV10 single point with Bader charges (6 atoms, 576 k-points): 17 s on 4 vCPUs (AMD EPYC)."]}}